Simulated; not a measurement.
{"step": "WOF4* + AlH2* → WOF3* + AlH2F*", "face": "W(110)", "about": "Part of a network of reactions for the thermal atomic layer deposition of W on itself. The slab was cut from the crystal at rev-vdW-DF2's lattice (a = 3.172 Å), and is 6.7 Å thick, with its lowest 50% of atoms held. In rev-vdW-DF2's tests of this slab with Cl, CO and an adatom, a finer k-mesh than the energies' moved an energy of adsorption by up to 0.04 eV (2.1%), a wider cell (where the site was the same) by 0.010 eV (0.5%), and more held layers by 0.02 eV (0.8%), where the percentages are of those energies' mean size.", "method": "Plane-wave PAW DFT in our DFT code. rev-vdW-DF2 made the structures and vibrations, from starts that learned potentials proposed, and r²SCAN+rVV10, optB88-vdW and RPBE are single points on those structures. optB88-vdW is close kin to rev-vdW-DF2, so their agreement shows little, and RPBE has no dispersion, so it binds large fragments too weakly. A star marks what is adsorbed. Each fragment is alone in its cell on a clean face, where a film that grows is crowded and rough. Energies are electronic, with no zero-point energy unless they say so. The slab is W64, with its lowest 32 atoms held, in a cell of 1.14 nm² by 25 Å, with a dipole correction. Its k-mesh is 3×3 for structures and 3×3 for energies, which are extrapolated from a Gaussian smearing of 0.2 eV. Each energy had a search for lower electronic states. rev-vdW-DF2's also tested for a magnet, and the other methods have spin only where it found one. Wavenumbers are with the slab held still, so by the reduced mass the stretch of a bond to one of its atoms is too low, by up to about half where that atom is much the lighter. Reactants and products are each at their lowest found, and apart, from runs that aren't among those timed here. For a metal complex that any cycle doses, a whole silane, H2, O2, O3 and N2O, that is only among the forms in which it lands from the gas. Atoms count as bonded within 1.22 times the sum of their covalent radii plus 0.1 Å, and hollows of different stacking aren't told apart.", "search": "The learned potential PET-MAD began 18 scans and 40 guesses with the bonds half made, and refined the lowest, which it also tried at 24 other places. Another learned potential climbed from 32 copies of the lowest tops. DFT tried 2 of the lowest paths, and a lower one may exist. Moves between sites and conformers are taken to be faster than the step. One calculator jumped between all these structures, which is the likely cause of any warning on its trajectory's energy.", "known_errors": ["Against 15 barriers of small molecules on Ru, Rh, Ir and NiAl, derived from measurements (three are those of functionals that match molecular beams, one of them RPBE), the mean absolute error was 0.41 eV (46% of the mean size) in rev-vdW-DF2, 0.50 (55%) in r²SCAN+rVV10, 0.35 (39%) in optB88-vdW and 0.16 (18%) in RPBE. On average rev-vdW-DF2 put the 7 from the gas 0.56 eV (77%) too low, the 5 splittings on the surface 0.29 eV (31%) too low and the 3 recombinations 0.28 eV (22%) too high. In rev-vdW-DF2, 29 differences between them of over 0.2 eV (0.87 on average) were 58% off, and 86% had the right sign. So rev-vdW-DF2 missed our pass mark (0.2 eV and 25%, with differences under 50% off and 85% right in sign). RPBE met it. Trends between faces are barely tested. No measured case had a halogen, a precursor or a large ligand, or was on Mo or a silicide.", "In all 26 whole reactions that were checked against tabulated enthalpies (of metal halides, carbonyls and RuO₄), all four methods put the way from the gaseous precursor to the film too far uphill, by a mean 1.6 to 1.9 eV a molecule (47% to 57% of the mean size). Their spread doesn't show this error, and how it's shared among the steps is unknown.", "A random 162 steps were searched again on PET-MAD alone, about three times as hard and from another seed. In rev-vdW-DF2 its top was over 0.1 eV lower (about 14% of a typical barrier) in 24, and that much higher in 11. Only 10 of the lower ones were converged saddles that lead to the products, and those were at most 0.5 eV lower.", "As a test of the program alone, VASP made r²SCAN+rVV10 single points on the same structures for 1099 steps of smaller fragments without spin. Its barriers differed from our DFT code's by a mean 0.004 eV (0.6% of their mean size), and by at most 0.03."], "outcome": "The top is a saddle that was converged on DFT's forces, with a negative curvature along its mode. DFT relaxations from its two sides gave the structures before and after it. Those could stop at 0.05 eV/Å, so either may be a shelf and no true minimum.", "top_above_the_reactants_eV": {"rev-vdW-DF2": 0.26, "r²SCAN+rVV10": 0.33, "optB88-vdW": 0.28, "RPBE": 0.41, "range": "0.15 eV, 47% of their mean size (0.07 eV without RPBE)"}, "reaction_energy_eV": {"rev-vdW-DF2": -1.76, "r²SCAN+rVV10": -1.84, "optB88-vdW": -1.74, "RPBE": -1.93, "range": "0.19 eV, 10% of their mean size (0.10 eV without RPBE)", "signs": "agree"}, "rates": {"about": "By transition-state theory, at kT/h over the highest in free energy of the top and the two sides, with no tunnelling, diffusion or count of equivalent paths. Where two fragments meet, a constant is per site, and is to be multiplied by both coverages. The adsorbate's atoms vibrate harmonically on a rigid slab, with imaginary modes and those under 50 cm⁻¹ raised to that, which understates the entropy of what is loosely bound.", "°C": [200, 300, 400], "forward": {"rev-vdW-DF2_zero_point_change_to_the_top_eV": -0.02, "rev-vdW-DF2_prefactor_over_the_top_at_300_°C_per_s": "1.6e+12", "log10_rate_constant_per_s": {"rev-vdW-DF2": [9.7, 10.1, 10.4], "r²SCAN+rVV10": [8.9, 9.4, 9.8], "optB88-vdW": [9.4, 9.9, 10.2], "RPBE": [8.0, 8.7, 9.2], "range": [1.7, 1.4, 1.2], "range_without_RPBE": [0.8, 0.7, 0.6]}}, "backward": {"rev-vdW-DF2_zero_point_change_to_the_top_eV": -0.03, "rev-vdW-DF2_prefactor_over_the_top_at_300_°C_per_s": "1.1e+12", "log10_rate_constant_per_s": {"rev-vdW-DF2": [-9.0, -5.3, -2.7], "r²SCAN+rVV10": [-10.7, -6.7, -3.9], "optB88-vdW": [-9.0, -5.4, -2.8], "RPBE": [-12.6, -8.3, -5.3], "range": [3.6, 3.0, 2.6], "range_without_RPBE": [1.7, 1.4, 1.2]}}}, "in_rev-vdW-DF2": {"apart": {"WOF4*": "W to 4 W; F to 1 W (×3); O to 1 W", "AlH2*": "Al to 4 W; H to 1 W", "AlH2F*": "Al to 3 W; H to 1 W (×2)", "WOF3*": "W to 4 W; F to 1 W (×2); O to 1 W"}, "along_the_path": {"before": {"eV_against_the_top_on_the_structures_mesh": -0.1, "parting_W1–F3_Å": 2.16, "forming_F3–Al7_Å": 2.92, "bonded": "W to 4 W; F to 1 W (×3); O to 1 W; Al to 4 W; H to 1 W (×2)"}, "top": {"eV_against_the_top_on_the_structures_mesh": 0.0, "parting_W1–F3_Å": 2.39, "forming_F3–Al7_Å": 2.26, "bonded": "W to 4 W; F to 1 W (×3); O to 1 W; Al to 4 W; H to 1 W (×2)"}, "after": {"eV_against_the_top_on_the_structures_mesh": -1.5, "parting_W1–F3_Å": 5.22, "forming_F3–Al7_Å": 1.66, "bonded": "W to 4 W; F to 1 W (×2); O to 1 W; Al to 3 W; H to 1 W (×2)"}}, "at_the_top": {"bonds_to_the_slab_Å": {"W1–W(s)": [2.72, 2.72, 2.91, 3.08], "F2–W(s)": [2.22], "F3–W(s)": [2.15], "F5–W(s)": [2.23], "O6–W(s)": [2.05], "Al7–W(s)": [2.57, 2.65, 2.88, 3.02], "H8–W(s)": [1.83], "H9–W(s)": [1.88]}, "own_bonds_Å": {"W1–F2": 2.0, "W1–F3": 2.39, "W1–F4": 1.92, "W1–F5": 2.0, "W1–O6": 1.81, "F3–Al7": 2.26, "Al7–H8": 1.95, "Al7–H9": 1.75}, "bader_charge_e": -1.34, "bader_charges_e": {"W1": 2.03, "F2": -0.67, "F3": -0.8, "F4": -0.62, "F5": -0.67, "O6": -0.96, "Al7": 1.49, "H8": -0.54, "H9": -0.59}, "work_function_eV": {"clean": 5.02, "with_it": 5.45}, "d_band_centre_of_the_bonded_atoms_when_clean_eV": 0.0, "largest_move_of_a_slab_atom_Å": 0.18, "wavenumbers_cm-1": "171i 74 81 110 124 128 147 153 162 183 224 233 281 283 298 362 438 483 492 496 560 590 704 717 1183 1309 1423", "structure_Å": "W1 0.00 0.00 2.18; F2 0.97 1.75 2.26; F3 -1.93 1.41 2.25; F4 -0.37 0.26 4.04; F5 -1.32 -1.50 2.26; O6 1.48 -1.04 2.21; Al7 -3.84 2.60 2.00; H8 -5.25 3.94 1.93; H9 -2.68 3.90 1.88; W(s) 1.73 -1.22 0.18; W(s) 0.87 1.46 0.06; W(s) -1.08 -1.31 0.06; W(s) -1.87 1.31 0.10; W(s) -4.68 1.28 -0.04; W(s) -5.57 3.94 0.13; W(s) -2.77 3.99 0.00"}}, "run_times": ["a search for a fragment's poses with the learned potential PET-MAD (70 atoms): 637 s on 16 vCPUs (AMD EPYC).", "a search for a step's saddles with the learned potential PET-MAD (73 atoms): 974 s on 16 vCPUs (AMD EPYC).", "rev-vdW-DF2 search for a saddle and its ends in our DFT code, with the learned potential PET-MAD choosing the steps (73 atoms): 1,878 s on 16 vCPUs (Intel Xeon).", "rev-vdW-DF2 relaxation of a slab in our DFT code (64 atoms): 78 s on 16 vCPUs (Intel Xeon).", "rev-vdW-DF2 single point on a slab in our DFT code, with a search for lower electronic states, 3 runs (64 to 73 atoms): 122 to 368 s each on 16 vCPUs (AMD EPYC, Intel Xeon).", "r²SCAN+rVV10 single point on a slab in our DFT code, with a search for lower electronic states, 2 runs (64 to 73 atoms): 151 to 608 s each on 16 vCPUs (AMD EPYC, Intel Xeon).", "optB88-vdW single point on a slab in our DFT code, with a search for lower electronic states, 2 runs (64 to 73 atoms): 45 to 191 s each on 16 vCPUs (AMD EPYC, Intel Xeon).", "RPBE single point on a slab in our DFT code, with a search for lower electronic states, 2 runs (64 to 73 atoms): 29 to 89 s each on 16 vCPUs (AMD EPYC).", "searches for saddles and their ends with a learned potential, and not DFT (73 atoms): 37 s on one shared H100.", "rev-vdW-DF2 force constants of an adsorbate by finite differences in our DFT code, 2 runs (73 atoms): 1,184 to 1,536 s each on 16 vCPUs (Intel Xeon)."]}